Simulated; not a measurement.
{"material": "amorphous As₄₅Ge₂₅Se₃₀", "nominal_atomic_percent": {"As": 45.0, "Ge": 25.0, "Se": 30.0}, "how_its_cells_were_made": "A learned potential (a NEP) cooled 6 melts of about 99 atoms (starting temperature 1200 K) at 0.7 K/ps, under 0.3 GPa, and another, PET-MAD, annealed them. VASP, in r²SCAN+rVV10 without spin, then relaxed each glass's atoms and volume at 0 K. The melts were cooled under a load, which was chosen to bring six trial glasses near their measured densities. So fast a quench leaves more disorder than a real glass has, and the composition may really crystallise or unmix.", "cell": "Number 4 of 6. One cell's values scatter about the glass's.", "atoms_in_the_cell": {"As": 44, "Ge": 25, "Se": 30}, "structure": {"method": "A learned potential's quench, last relaxed in r²SCAN+rVV10 by our DFT code.", "cubic_cell_side_angstrom": 13.755, "positions_angstrom": {"As": [[12.99, 9.08, 0.38], [1.26, 5.14, 10.2], [8.44, 9.42, 10.69], [8.67, 12.23, 0.94], [0.64, 2.53, 3.66], [3.76, 8.11, 1.18], [9.7, 1.21, 12.39], [7.62, 12.39, 8.91], [6.55, 10.35, 12.11], [10.29, 6.22, 6.66], [9.23, 1.99, 0.84], [7.03, 7.46, 10.25], [4.21, 8.77, 5.33], [12.62, 3.18, 5.29], [5.52, 5.12, 3.13], [6.49, 5.72, 5.46], [0.81, 10.72, 2.73], [9.84, 3.85, 7.14], [11.12, 11.94, 0.43], [4.28, 6.41, 6.24], [0.43, 12.0, 4.83], [11.83, 0.08, 12.61], [11.3, 4.19, 3.42], [1.12, 6.82, 12.01], [7.67, 9.98, 0.56], [12.15, 10.43, 2.25], [8.91, 0.75, 8.49], [4.81, 5.26, 10.53], [3.25, 5.4, 4.14], [1.22, 2.66, 7.52], [10.89, 0.44, 7.02], [11.76, 7.09, 1.14], [8.27, 12.94, 12.35], [5.38, 8.11, 11.99], [0.44, 4.79, 6.32], [11.21, 6.46, 4.41], [8.22, 11.22, 6.83], [11.46, 10.18, 12.54], [6.57, 6.38, 13.37], [13.09, 1.72, 0.28], [3.11, 3.48, 10.52], [4.82, 4.73, 12.96], [5.96, 7.27, 1.84], [8.44, 8.85, 7.55]], "Ge": [[5.33, 13.66, 8.52], [13.36, 11.49, 9.93], [6.79, 3.83, 9.8], [9.4, 8.96, 12.88], [2.91, 7.73, 3.43], [2.51, 11.03, 8.02], [10.46, 4.15, 9.49], [13.51, 3.45, 11.16], [10.57, 11.72, 7.35], [3.04, 0.35, 1.1], [9.82, 1.01, 4.83], [13.52, 0.24, 3.52], [3.75, 13.37, 12.53], [13.39, 5.74, 13.7], [6.96, 1.19, 6.97], [2.84, 6.14, 13.7], [2.37, 10.0, 11.86], [2.25, 1.82, 5.39], [6.23, 0.58, 12.77], [2.6, 13.14, 4.96], [7.33, 3.74, 7.21], [7.78, 7.88, 5.3], [12.54, 6.22, 7.63], [13.26, 8.65, 7.6], [5.35, 1.67, 3.02]], "Se": [[7.58, 0.17, 4.87], [0.62, 13.42, 1.28], [11.93, 3.99, 12.88], [11.64, 9.83, 6.27], [13.46, 9.12, 9.9], [10.05, 6.72, 13.25], [12.06, 2.32, 9.64], [1.29, 4.98, 1.44], [11.17, 0.21, 2.96], [3.82, 10.77, 9.93], [1.13, 1.95, 12.41], [3.41, 2.58, 1.71], [0.69, 11.91, 11.96], [11.73, 6.15, 9.9], [9.19, 3.24, 4.08], [3.86, 11.14, 13.51], [4.08, 11.99, 6.45], [6.27, 9.41, 4.25], [11.06, 12.04, 9.73], [6.99, 2.55, 0.28], [9.26, 7.51, 3.43], [1.71, 9.11, 6.78], [0.77, 12.64, 8.21], [6.02, 1.57, 10.46], [4.08, 12.94, 3.05], [8.74, 4.27, 11.13], [6.14, 8.56, 8.26], [4.51, 2.51, 5.25], [0.57, 8.41, 3.55], [3.44, 3.21, 8.15]]}}, "density": {"method": "The volume that VASP's r²SCAN+rVV10 gave after the learned potential's quench.", "known_error": "It was about 4% under the measured density in 32 chalcogenide glasses and films.", "g_per_cm3": 4.77}, "thermal_conductivity": {"method": "Calculated by the harmonic theory of Allen and Feldman, in r²SCAN+rVV10 without spin, by our plane-wave PAW DFT code. That relaxed the cell's atoms again at its volume, to 0.003 eV/Å, and found its force constants by perturbation theory, at 300 eV and Γ. They were interpolated to 4×4×4 wavevectors. The long-ranged forces of the Born charges are left out in this cell, where the filled and empty levels at that k-point, which may be a defect's, lie within 0.5 eV, and the levels there are smeared by 0.05 eV. A mode's diffusivity sums its couplings to the others by the heat flux, and we gave that sum's delta function a Gaussian's standard deviation of 0.45 meV, which is four spacings of the lower half of the modes. The modes have Bose–Einstein statistics, and the structure is frozen at every temperature. Anharmonicity, the long free paths of sound waves, any electrons' heat and a film's interfaces are left out.", "known_error": "It usually reads low, and it failed its check on changes. For about 35 chalcogenide glasses and films at room temperature, it gave a median of about 0.75 of the measured value, and 0.6 to 1.15 for eight in ten. Most bulk selenides read about 0.7, as did Ge₂Sb₂Te₅, the best-measured film, while one laboratory's films and two Te-rich glasses mostly read high. It followed the changes among bulk Ge–Ga–Se glasses, but among like tellurides it did worse than assuming none. Other temperatures are unchecked, and many such glasses soften or crystallise below 600 K.", "at_300_k_w_per_m_k": 0.185, "along_x_y_and_z_at_300_k_w_per_m_k": [0.196, 0.179, 0.18], "by_temperature_w_per_m_k": {"100 K": 0.164, "150 K": 0.176, "200 K": 0.181, "250 K": 0.183, "300 K": 0.185, "400 K": 0.186, "500 K": 0.187, "600 K": 0.187}}, "run_times": ["r²SCAN+rVV10 relaxation, perturbation theory and Allen–Feldman sums in our DFT code (99 atoms): 857 s on 16 vCPUs (AMD EPYC)."]}